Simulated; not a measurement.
{"formula": "Sr3Al3Ge2SbO14", "space_group": "P321", "property": "point defect", "of": {"defect": "O vacancy", "site": ["O", "2d", "1/3", "2/3", 0.8167]}, "method": {"name": "HSE06 supercell at one k-point, with the atoms held where r²SCAN left them after a search in PBEsol, and corrected for its size", "program": "VASP 6.6.1, with our DFT code for the band gap and the permittivities, and pydefect 0.10.1 for the correction", "known_error": "Seven anion vacancies' levels were 0.5 eV from measured ones on average."}, "notes": ["VASP then ran HSE06 on three of the defect's structures and on the perfect cell, with the atoms held. Those are the states that were stable in r²SCAN or might become so, and the hybrid hasn't tested any other charge. The valence-band top is the perfect cell's highest level, moved by r²SCAN's step from its k-point to the true top, and the gap of 5.5 eV is HSE06's by our DFT code. These values leave out spin–orbit coupling, which hardly changes the ground state's gap.", "Only the nearest neighbours are listed, so longer bonds may be left out.", "The remaining notes are on the crystal's structure and ground state.", "The gap in r²SCAN is typically 20 to 30% too narrow, by our tests."], "caution": "Some of these results are doubtful; see the notes after them.", "values": {"host_band_gap_eV": 5.47, "stable_charges": [2, 0], "further_charges_may_be_stable": true, "transition_levels": [{"charges": "+2/0", "above_valence_band_eV": 2.3, "below_conduction_band_eV": 3.17}]}, "structure": {"cell": {"a": 8.311, "c": 5.051}, "sites": [["Sr", "3e", 0.4259, 0, 0], ["Al", "3f", 0.7512, 0, 0.5], ["Ge", "2d", "1/3", "2/3", 0.4771], ["Sb", "1a", 0, 0, 0], ["O", "2d", "1/3", "2/3", 0.8167], ["O", "6g", 0.0968, 0.2195, 0.7633], ["O", "6g", 0.1586, 0.6998, 0.334]], "relaxed_in": "r²SCAN", "starting_structure": "a calculated one from the Materials Cloud three-dimensional crystals database, as copied in the data set Massive Atomic Diversity"}, "ground_state": {"method": "r²SCAN", "program": "our DFT code", "energy_above_hull_meV_per_atom": 0, "magnetic_order": "none"}, "notes_on_the_results": {"notes": ["Charges from +2 to 0 were calculated, in a supercell of 69 atoms whose images lie 9.7 Å apart. There, at one mean-value k-point, away from Γ, VASP relaxed eight defect structures with PBEsol, and then, with r²SCAN, the best at each charge that the defect held. A relaxation stops, often at its first step in the second functional, once it is predicted to gain under 4 meV more in the first or 8 meV in the second, and that gain is counted. One that runs out of steps may have up to 50 meV left. The size correction (after Kumagai and Oba) uses a static permittivity of 9.5 to 12.5 by axis. Of three sites it is on the one that is lowest at a charge of +2, by 0.64 and 0.82 eV in PBEsol. Its other charges were started only there, and on another site its levels may differ.", "As the Fermi level rises through the gap, the defect's charge goes from +2 to 0. (+2/0) lies 2.30 eV above the valence-band top and 3.17 eV below the conduction-band bottom. It takes more than one electron at once (negative U), and there the charge +1 lies 0.31 eV higher. No negative state was found to be stable in the gap.", "Counting from the valence-band top, the study from r²SCAN's energies, in the same gap, has (+2/0) at 2.21 eV.", "At a charge of +2, one Ge atom nearby moves 1.1 Å away from the site, and then has 4 O at 1.73 to 1.87 Å. At a charge of 0, its nearest Ge (at first 1.72 Å away) moves about 0.25 Å inwards.", "No run was made at a negative charge, since the search stops where PBEsol shows no level of the defect's own for more electrons, so such a state isn't ruled out.", "HSE06 often makes so wide a gap too narrow, by a few tenths of an eV or, in the widest, by over 2 eV, so levels may lie further from one edge or both than is given, and one just inside the true gap may be missed."]}, "run_times": {"this_property": ["Our DFT code, r²SCAN single point (23 atoms, 36 k-points): 21 s on 4 vCPUs (Intel Xeon Platinum 8259CL).", "Our DFT code, HSE06 single point with band energies (23 atoms, 36 k-points, bands at 2 k-points): 74 s on 16 vCPUs (AMD EPYC).", "Our DFT code, r²SCAN single point with band energies (23 atoms, 72 k-points, bands at 4 k-points): 18 s on 4 vCPUs (AMD EPYC).", "Our DFT code, r²SCAN DFPT Γ-point phonons, permittivity and Born charges with their ground state (23 atoms, 36 k-points, further k-points of its own for the field's response): 71 s on 16 vCPUs (AMD EPYC).", "pydefect, finite-size charge corrections, 10 runs: 2 to 3 s each on 4 vCPUs (AMD EPYC), summing to 25 s.", "Its runs, timed or not, include those on the perfect crystal, and the semilocal search for the defect's structures."]}}